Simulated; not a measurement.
{"property": "binding energies and charge levels of a defect pair", "host": "α-quartz SiO₂", "formula": "SiO2", "space_group": "P3_221", "defect": "C on a site of Si next to N on a site of O", "symbol": "C_Si–N_O", "method": "The defects' values and the gaps are calculated by DFT, and not measured. The main ones are the hybrid HSE06's, with PBE0's and r²SCAN's beside them where those were obtained. The program is the DFT code, a plane-wave PAW code, at 420 eV, with one mean-value k-point in each supercell. In every functional the cell is held at r²SCAN's lattice, and the host's sites and the distances between them are r²SCAN's. At each charge r²SCAN relaxed many starts in the small cell (sites, bonds made or broken, spins and random moves), and the best of those in the main cell. HSE06 then relaxed the best few at the charges that might be stable, with further starts where a carrier might settle on one atom. PBE0, whose gap is wider, relaxed HSE06's lowest states again. Charged cells have Kumagai and Oba's correction (Phys. Rev. B 89, 195205), by our own code, with the static permittivity. Band edges are the perfect crystal's in the same functional, a hybrid's from a coarse mesh plus r²SCAN's change to a fine one, and they aren't shifted to the measured gap. As a check of the size, r²SCAN's lowest structures were relaxed again in the large cell. There is no spin–orbit coupling, dispersion term or vibrational energy. Each run's spin is collinear and fixed. Open shells with no net spin were tried only on dangling bonds in a covalent crystal, or where some moments had turned over by themselves. Holes on separate anions were mostly tried only with parallel spins, so their net spin is undecided.", "known_error": "Against 60 measured levels of pairs, most of them in Si and none a deep one in an oxide, this method's HSE06 missed by 0.09 eV on average and by at most 0.42, so close levels or spins may be in the wrong order, and 14 of the 60 came out metastable or at or beyond a band's edge. Against 18 measured binding energies HSE06 missed by 0.21 eV on average and by at most 0.74, nearly always binding too strongly. Other functionals' values weren't checked against measurements. Levels in wide-gap oxides and nitrides are probably less sure, since they move with the share of exact exchange. The large cell moved about 95% of r²SCAN's levels and bindings by 0.09 eV or less, though it tends to move a layered host's further. Searching 61 defects again, with three times the random moves, found a lower state in HSE06 for 5 of them, by 0.2 to 0.5 eV, and at 7 of 183 stable charges.", "definitions": "The two parts are nearest neighbours of their kinds of site, except where an atom has left its site and joins them, and an interstitial lies beside its partner or on an atom beside it. A binding energy is the separate parts' energy less the pair's, so it's positive where they attract. At a fixed charge the parts share it in the cheapest way that their counted states allow, which may leave a hole (h⁺) or an electron (e⁻) to the crystal. At a given Fermi level each has its own stable charge, and electrons come and go at that level. A neutral defect is the lowest of its neutral state and its charged ones with their carriers given to the crystal, at the band's edge or self-trapped. Each charge has the lowest sites, shape and spin that were found for it, so a level may join states on unlike sites. Levels are thermodynamic. Stable charges, structures and unlabelled values are HSE06's. A level at or just beyond an edge is of a localised state, and may lie inside the real gap, above all where HSE06's is too narrow. Another functional's values are for the same charges, from its own valence band, and may lie outside its own gap. They're left out where no such state was obtained in it, or its lowest isn't counted. A state isn't counted if a carrier has over 30% of its weight spread on the far half of the atoms, so shallow, hydrogen-like levels are missing, and such a donor or acceptor shows as charged across the gap. Nor is one in which the host breaks down at an extreme charge, by joining its anions with more holes than the parts bring or by further atoms leaving their sites, though most that have a milder charge's shape do count, as do most pairs with v_O at +2. Such states weren't searched in full. A state's energy is its cell's less the perfect cell's, with its electrons exchanged at the valence band's top and no reservoir for its atoms. Its nearest atoms are in Å from its middle. An atom's moment is the spin in its share of the cell, which can be a neighbour's dangling bond's. A small v is a vacancy.", "notes_with_values_in_HSE06_unless_they_name_another_method": ["Some of these results are doubtful; see the notes after them."], "band_gap_eV": {"HSE06": 7.78, "PBE0": 8.55, "r2SCAN": 6.6}, "binding_energies": {"at_fixed_charge": [{"reaction": "C_Si(+1) + N_O(+1) → C_Si–N_O(+2)", "binding_eV": {"HSE06": 1.75, "PBE0": 1.74, "r2SCAN": 1.55, "r2SCAN_in_the_large_cell": 1.6}}, {"reaction": "C_Si(0) + N_O(+1) → C_Si–N_O(+1)", "binding_eV": {"HSE06": 1.68, "PBE0": 1.68, "r2SCAN": 1.49, "r2SCAN_in_the_large_cell": 1.48}}, {"reaction": "C_Si(0) + N_O(0) → C_Si–N_O(0)", "binding_eV": {"HSE06": 0.84, "PBE0": 0.84, "r2SCAN": 0.87, "r2SCAN_in_the_large_cell": 0.87}}, {"reaction": "C_Si(0) + N_O(-1) → C_Si–N_O(-1)", "binding_eV": {"HSE06": 0.63, "PBE0": 0.63, "r2SCAN": 0.74, "r2SCAN_in_the_large_cell": 0.72}}], "by_fermi_level_in_HSE06": [{"fermi_level": "the valence band's top", "reaction": "C_Si(+1) + N_O(+1) → C_Si–N_O(+2)", "binding_eV": {"HSE06": 1.75}}, {"fermi_level": "mid-gap", "reaction": "C_Si(0) + N_O(-1) → C_Si–N_O(0) + e⁻", "binding_eV": {"HSE06": 0.7}}, {"fermi_level": "the conduction band's bottom", "reaction": "C_Si(-2) + N_O(-1) → C_Si–N_O(-1) + 2 e⁻", "doubt": "Undecided, since in HSE06 it would move by -0.5 eV with the rearranged states that aren't counted.", "binding_eV": {"HSE06": 0.3}}], "between_neutral_defects_in_HSE06": {"binding_eV": {"HSE06": 0.84}, "with_their_carriers_in_the_crystal": []}, "further_apart_in_r2SCAN": {"charge": -1, "about": "Some pairings beyond nearest neighbours, on the nearest pair's kinds of site, each relaxed once at its spin, with no search. A negative energy means that it's bound more strongly.", "pairings": [{"sites_apart_Å": 3.53, "energy_above_the_nearest_pair_eV": {"r2SCAN": 0.62}}, {"sites_apart_Å": 3.53, "energy_above_the_nearest_pair_eV": {"r2SCAN": 0.73}}, {"sites_apart_Å": 3.62, "energy_above_the_nearest_pair_eV": {"r2SCAN": 0.86}}]}}, "stable_charges_in_HSE06": [2, 1, 0, -1], "charge_transition_levels": [{"transition": "(+2/+1)", "above_valence_band_eV": {"HSE06": 0.87, "PBE0": 1.26, "r2SCAN": 0.12, "r2SCAN_in_the_large_cell": 0.16}, "below_conduction_band_in_HSE06_eV": 6.91}, {"transition": "(+1/0)", "above_valence_band_eV": {"HSE06": 2.15, "PBE0": 2.54, "r2SCAN": 1.14, "r2SCAN_in_the_large_cell": 1.13}, "below_conduction_band_in_HSE06_eV": 5.63}, {"transition": "(0/-1)", "above_valence_band_eV": {"HSE06": 3.96, "PBE0": 4.36, "r2SCAN": 3.03, "r2SCAN_in_the_large_cell": 3.05}, "below_conduction_band_in_HSE06_eV": 3.83}], "parts_alone": {"C_Si": {"stable_charges_in_HSE06": [1, 0, -2], "charge_transition_levels": [{"transition": "(+1/0)", "above_valence_band_eV": {"HSE06": 0.8, "PBE0": 1.2, "r2SCAN": 0.06, "r2SCAN_in_the_large_cell": 0.04}, "below_conduction_band_in_HSE06_eV": 6.98}, {"transition": "(0/-2)", "above_valence_band_eV": {"HSE06": 7.62, "PBE0": 8.01, "r2SCAN": 6.61, "r2SCAN_in_the_large_cell": 6.65}, "below_conduction_band_in_HSE06_eV": 0.16}], "levels_of_metastable_charges_between": [{"transition": "(-1/-2)", "above_valence_band_eV": {"HSE06": 7.36, "PBE0": 7.76, "r2SCAN": 6.46, "r2SCAN_in_the_large_cell": 6.46}, "below_conduction_band_in_HSE06_eV": 0.42}]}, "N_O": {"stable_charges_in_HSE06": [1, 0, -1], "charge_transition_levels": [{"transition": "(+1/0)", "above_valence_band_eV": {"HSE06": 1.32, "PBE0": 1.71, "r2SCAN": 0.52, "r2SCAN_in_the_large_cell": 0.52}, "below_conduction_band_in_HSE06_eV": 6.47}, {"transition": "(0/-1)", "above_valence_band_eV": {"HSE06": 3.74, "PBE0": 4.14, "r2SCAN": 2.9, "r2SCAN_in_the_large_cell": 2.91}, "below_conduction_band_in_HSE06_eV": 4.04}]}}, "states": [{"method": "HSE06", "charge": 3, "stable_for_fermi_levels_eV": null, "net_spin_μB": 0, "structure": "One O lies between the sites, with 1 N at 1.18 Å, 1 C at 2.22 Å, 7 O at 2.63 to 3.07 Å and 3 Si at 2.74 to 3.18 Å. One C lies 0.65 Å from a 4-fold site of Si, with 2 O at 1.23 Å and 1 N at 1.55 Å. One N lies 0.75 Å from a 2-fold site of O, with 1 O at 1.18 Å, 1 C at 1.55 Å and 1 Si at 2.13 Å. A 2-fold site of O is empty, 1.13 Å from the O, 2.23 Å from the C and 1.88 Å from the N.", "energy_eV": {"HSE06": 575.208}, "of_which_Kumagai_Oba_correction_eV": 2.974}, {"method": "HSE06", "charge": 2, "stable_for_fermi_levels_eV": [0.0, 0.87], "net_spin_μB": 1, "structure": "One C lies 0.49 Å from a 4-fold site of Si, with 2 O at 1.24 Å and 1 N at 1.45 Å. One N lies 0.99 Å from a 4-fold site of Si, with 1 O at 1.30 Å, 1 C at 1.45 Å and 1 Si at 1.98 Å. A 2-fold site of O is empty, 1.85 Å from the C and 1.20 Å from the N. Those two atoms are 1.45 Å apart. Its largest moments, in μB, are 0.59 on N and 0.34 on O.", "energy_eV": {"HSE06": 574.456}, "of_which_Kumagai_Oba_correction_eV": 1.34, "nearest_atoms": ["C 0.30 -0.52 0.84", "N -0.06 -0.32 -0.55", "O -0.58 -0.82 1.66", "O 1.52 -0.44 1.06", "O 0.21 -1.38 -1.25", "Si -1.02 1.16 -1.46", "O -1.61 2.04 -0.29", "O -2.57 4.57 -0.65"], "next_state_found": {"method": "HSE06", "higher_by_eV": {"HSE06": 0.16}, "net_spin_μB": 1, "structure": "One C lies 0.57 Å from a 4-fold site of Si, with 2 O at 1.23 to 1.25 Å and 1 N at 1.45 Å. One N lies between the sites, with 1 O at 1.30 Å, 1 C at 1.45 Å and 1 Si at 1.99 Å. A 2-fold site of O is empty, 1.62 Å from the C and 1.03 Å from the N. Those two atoms are 1.45 Å apart. Its largest moments, in μB, are 0.64 on N and 0.28 on O."}}, {"method": "HSE06", "charge": 1, "stable_for_fermi_levels_eV": [0.87, 2.15], "net_spin_μB": 0, "structure": "One O lies between the sites, with 1 N at 1.38 Å and 1 Si at 1.69 Å. One C lies 0.52 Å from a 4-fold site of Si, with 2 O at 1.27 to 1.28 Å and 1 N at 1.33 Å. One N lies 0.87 Å from a 2-fold site of O, with 1 C at 1.33 Å, 1 O at 1.38 Å and 1 Si at 1.88 Å. A 2-fold site of O is empty, 1.31 Å from the O, 2.04 Å from the C and 1.87 Å from the N.", "energy_eV": {"HSE06": 575.327}, "of_which_Kumagai_Oba_correction_eV": 0.317, "nearest_atoms": ["O -0.48 0.62 0.63", "C 0.96 -0.37 -0.73", "N -0.11 0.43 -0.69", "O 1.71 -0.52 0.29", "O 1.13 -1.00 -1.82", "Si -1.88 -0.01 1.34", "Si -0.79 1.55 -2.03", "O -2.10 -1.51 1.93"], "next_state_found": {"method": "HSE06", "higher_by_eV": {"HSE06": 0.13}, "net_spin_μB": 0, "structure": "One C lies 0.45 Å from a 4-fold site of Si, with 2 O at 1.26 to 1.27 Å and 1 N at 1.39 Å. One N lies 0.98 Å from a 4-fold site of Si, with 1 C at 1.39 Å, 1 O at 1.44 Å and 1 Si at 1.80 Å. A 2-fold site of O is empty, 1.78 Å from the C and 1.16 Å from the N. Those two atoms are 1.39 Å apart."}}, {"method": "HSE06", "charge": 0, "stable_for_fermi_levels_eV": [2.15, 3.96], "net_spin_μB": 1, "structure": "One C lies on a 4-fold site of Si, with 3 O at 1.39 Å and 1 N at 1.43 Å. One N lies on a 2-fold site of O, with 1 C at 1.43 Å, 1 Si at 1.74 Å and 1 O at 2.26 Å. Those two atoms are 1.43 Å apart. Its largest moments, in μB, are 0.85 on N.", "energy_eV": {"HSE06": 577.481}, "of_which_Kumagai_Oba_correction_eV": 0, "nearest_atoms": ["C 0.03 0.47 0.54", "N -0.03 -0.47 -0.54", "O -0.41 1.70 0.08", "O 1.30 0.69 1.05", "O -0.79 -0.03 1.55", "Si 1.05 -1.68 -1.18"], "next_state_found": {"method": "HSE06", "higher_by_eV": {"HSE06": 0.65}, "net_spin_μB": 1, "structure": "One N lies on a 2-fold site of O, with 1 C at 1.25 Å and 1 Si at 1.67 Å. One C lies 0.74 Å from a 4-fold site of Si, with 1 N at 1.25 Å and 2 O at 1.34 Å. Those two atoms are 1.25 Å apart. Its largest moments, in μB, are 0.90 on O."}}, {"method": "HSE06", "charge": -1, "stable_for_fermi_levels_eV": [3.96, 7.78], "net_spin_μB": 0, "structure": "One C lies on a 4-fold site of Si, with 1 N at 1.33 Å and 3 O at 1.44 to 1.46 Å. One N lies on a 2-fold site of O, with 1 C at 1.33 Å and 1 Si at 1.63 Å. Those two atoms are 1.33 Å apart.", "energy_eV": {"HSE06": 581.438}, "of_which_Kumagai_Oba_correction_eV": 0.407, "nearest_atoms": ["C -0.02 0.42 0.52", "N 0.02 -0.42 -0.52", "O -0.55 1.72 0.19", "O 1.25 0.74 1.14", "O -0.83 -0.05 1.64", "Si 0.95 -1.60 -1.12"], "next_state_found": {"method": "HSE06", "higher_by_eV": {"HSE06": 0.05}, "net_spin_μB": 0, "structure": "One C lies 0.65 Å from a 4-fold site of Si, with 1 N at 1.26 Å and 2 O at 1.34 Å. One N lies 0.36 Å from a 2-fold site of O, with 1 C at 1.26 Å and 1 Si at 1.67 Å. Those two atoms are 1.26 Å apart."}}, {"method": "HSE06", "charge": -2, "stable_for_fermi_levels_eV": null, "net_spin_μB": 1, "structure": "One C lies between the sites, with 1 N at 1.30 Å and 2 O at 1.42 to 1.44 Å. One N lies 0.31 Å from a 2-fold site of O, with 1 C at 1.30 Å and 1 Si at 1.60 Å. A 4-fold site of Si is empty, 1.11 Å from the C and 1.62 Å from the N. Those two atoms are 1.30 Å apart. Its largest moments, in μB, are 0.56 on C and 0.15 on N.", "energy_eV": {"HSE06": 590.161}, "of_which_Kumagai_Oba_correction_eV": 1.562}, {"method": "HSE06", "charge": -3, "stable_for_fermi_levels_eV": null, "net_spin_μB": 0, "structure": "One C lies between the sites, with 1 N at 1.25 Å, 1 O at 1.39 Å and 1 Si at 2.07 Å. One N lies 0.37 Å from a 2-fold site of O, with 1 C at 1.25 Å and 1 Si at 1.62 Å. A 4-fold site of Si is empty, 2.08 Å from the C and 1.83 Å from the N. Those two atoms are 1.25 Å apart.", "energy_eV": {"HSE06": 597.591}, "of_which_Kumagai_Oba_correction_eV": 3.198}], "search": {"charges_tried": [-3, -2, -1, 0, 1, 2, 3], "r2SCAN_relaxations_in_the_small_cell": 371, "r2SCAN_relaxations_in_the_main_cell": 62, "HSE06_relaxations": 33}, "host_crystal": {"lattice": "relaxed in r²SCAN", "primitive_cell_Å": ["4.9208 0.0000 0.0000", "-2.4604 4.2615 0.0000", "0.0000 0.0000 5.4165"], "atoms_Å": ["Si 2.3079 0.0000 3.6110", "Si -1.1539 1.9987 1.8055", "Si 1.3064 2.2628 0.0000", "O -1.0889 3.1153 2.9720", "O 0.3069 1.7608 1.1665", "O 0.7820 3.6469 4.7775", "O 3.2424 0.6146 2.4444", "O 1.3715 1.1462 4.2499", "O 2.7673 2.5007 0.6389"], "static_permittivity_in_r2SCAN_xx_yy_zz": [4.4, 4.4, 4.6], "supercells": {"small": {"atoms": 72, "nearest_image_Å": 10.1}, "main": {"atoms": 144, "nearest_image_Å": 13, "matrix": [[-2, 1, 0], [-2, -3, 0], [2, 1, 2]], "k_point": [0.23, -0.23, -0.25]}, "large": {"atoms": 288, "nearest_image_Å": 16.9}}}, "notes_on_the_results": {"notes_with_values_in_HSE06_unless_they_name_another_method": ["C_Si–N_O(+2) has rearranged so that the N lies 0.99 Å from a site of Si, so its binding and levels aren't those of a plain pair on nearest sites.", "C_Si–N_O(+1) has more of the host's atoms off their sites than at -1, so its further carriers may be held by the rearranged host as much as by the defect.", "C_Si–N_O(+3) has a state in which atoms of the host have joined or left their sites, which isn't counted, whether the host or a guest holds the further holes. It would lie under the less positive charges for a Fermi level below 0.64 eV.", "C_Si(-2) has more electrons than such parts usually hold, near the conduction band, so some may be the host's own.", "C_Si(-2) has a state in which atoms of the host have left their sites, which isn't counted, whether the host or a guest holds the further electrons. It would lie under the more positive charges for a Fermi level above 7.39 eV. The state that is given lies 0.45 eV above it.", "C_Si(+2) has a state in which atoms of the host have joined or left their sites, which isn't counted, whether the host or a guest holds the further holes. It would lie under the less positive charges for a Fermi level below 0.59 eV."]}, "run_times": ["search of many r²SCAN relaxations, four at a time, in the small cell, 9 runs (72 atoms): 634 to 1,051 s each on 16 vCPUs (AMD EPYC).", "r²SCAN relaxation, in the main cell, 66 runs: 29 to 322 s each on 8 vCPUs (AMD EPYC, Intel Xeon).", "HSE06 band edges, in the primitive cell (9 atoms): 14 s on 32 vCPUs (AMD EPYC).", "r²SCAN band edges, in the primitive cell, 2 runs (9 atoms): 5 to 16 s each on 32 vCPUs (AMD EPYC).", "HSE06 relaxation, in the main cell, 34 runs: 5 to 21 s each on one H100.", "r²SCAN relaxation, in the large cell: 27 s on 32 vCPUs (AMD EPYC).", "r²SCAN relaxation, in the large cell, 4 runs: 6 to 10 s each on one H100.", "PBE0 relaxation, in the main cell, 5 runs: 5 to 8 s each on one H100.", "PBE0 band edges, in the primitive cell (9 atoms): 12 s on 32 vCPUs (AMD EPYC)."]}